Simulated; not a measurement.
{"formula": "BiIrO4", "space_group": "P2_1/c", "property": "surface energy and work function", "of": {"face": "(0 0 1)", "termination": "O, with Bi at 0.46 Å beneath it as cut"}, "method": {"name": "r²SCAN on a slab", "program": "dft", "known_error": "In our r²SCAN tests on four faces of Fe and Ni, work functions were 0.25 to 1.0 eV too low, and Fe's mean surface energy matched measurement; other magnets' are untested."}, "notes": ["The slab was started in the crystal's magnetic order, and no other was tried at the face.", "The surface stress is rough: in our test on one face of a metal, it went from 0.8 to 1.9 N/m with the mesh and the thickness.", "The moments are sizes, for each element's outermost atoms, however deep those lie. Each is within a sphere whose radius is about 0.4 of its atom's shortest bond, so a change in that bond at the face changes the value by that alone.", "The slab is bare and stoichiometric. A learned potential (PET-OMat) chose its cut and starting positions, from which r²SCAN relaxed it. A reconstruction may have been missed, and no other thickness was tried.", "The values leave out spin–orbit coupling.", "The remaining notes are on the crystal's structure and ground state.", "Without a U, r²SCAN can turn an insulating oxide or halide with moments into a metal.", "The magnetic orders were compared without spin–orbit coupling, which is strong on Ir, and can change which is lowest.", "r²SCAN can give a metal moments that are too large, or that the real one lacks, and can choose the wrong order."], "caution": "The crystal's structure or ground state is in some doubt; see the notes after the results.", "values": {"surface_energy_J_per_m2": 0.76, "work_function_eV": 5.15, "tensile_surface_stress_averaged_over_directions_N_per_m": 0.2, "outer_atoms_move_out_from_slab_middle_A": {"O": -0.11}, "moment_within_spheres_of_topmost_atoms_μB": {"Ir": 0.52}, "their_moment_within_spheres_in_the_crystal_μB": {"Ir": 0.39}}, "structure": {"cell": {"a": 7.541, "b": 5.465, "c": 7.455, "beta": 99.46}, "sites": [["Bi", "4e", 0.1668, 0.2228, 0.3864], ["Ir", "4e", 0.3383, 0.7321, 0.2013], ["O", "4e", 0.1145, 0.5384, 0.1836], ["O", "4e", 0.1897, 0.0113, 0.1268], ["O", "4e", 0.3381, 0.633, 0.9483], ["O", "4e", 0.4367, 0.092, 0.7993]], "relaxed_in": "r²SCAN", "starting_structure": "a calculated one from the Alexandria database", "slab": {"atoms": 48, "thickness_A": 14.7, "surface_cell": {"a": 5.47, "b": 7.54, "gamma": 90.0}}}, "ground_state": {"method": "r²SCAN", "program": "dft", "energy_above_hull_meV_per_atom": 28, "magnetic_order": "antiferromagnetic", "kind_of_order_is_decided_in_this_method": false}, "notes_on_the_results": {"notes": ["The cut breaks 4.9 Bi–O (2.29 Å) and 4.9 Ir–O (1.96 Å) bonds per nm², besides 4.9 Bi–O (2.72 Å) contacts, for the two new faces together.", "The remaining notes are on the crystal's structure and ground state.", "The magnetic order is undecided, since the lowest states are too close to rank with confidence.", "Spin–orbit coupling takes the ground state's largest spin moment from 0.40 to 0.19 μB."]}, "run_times": {"this_property": ["The learned potential PET-OMat, first guess at the structure, which DFT may not use (24 atoms): 9 s on 4 vCPUs (AMD EPYC).", "The learned potential PET-OMat, screening and relaxations of candidate slabs, 4 runs: from 2.2 min (at most 96 atoms, 1 face) to 10 min (at most 96 atoms, 14 faces) on 16 vCPUs (AMD EPYC), summing to 20 min.", "r²SCAN relaxation in a fixed cell, 4 runs (48 atoms, spin-polarised, cell with vacuum): from 1.8 min (35 k-points, 5 steps) to 4.6 min (28 k-points, 9 steps) on 16 vCPUs (AMD EPYC), summing to 15 min.", "r²SCAN single point, 7 runs (spin-polarised): from 2.5 min (48 atoms, 60 k-points, cell with vacuum) to 4.3 min (48 atoms, 80 k-points, cell with vacuum) on 16 vCPUs (AMD EPYC), summing to 23 min.", "Together these used 15 vCPU-hours.", "These runs were for 4 cuts of its faces together."]}}